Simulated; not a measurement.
{"material": "amorphous SiO₂/largely crystalline HfO₂ with an oxide layer of 75% In and 25% Lu", "family": "dipole layers between amorphous silica and largely crystalline hafnia", "design": {"dopant": "In", "codopant": "Lu", "share": 25}, "added_cations_1e14_per_cm2": {"In": 5.44, "Lu": 1.81}, "method": "Learned potentials made this structure. NEP89 quenched the two films, and PET-MAD relaxed them, and then, with every mass set to 25 u, melted the middle of the stack at 5000 K, held it at 3200 K for 4.5 ps, cooled it to 1400 K in 9 ps and then to 100 K, and relaxed it. r²SCAN at 500 eV (PAW, Γ point, dipole correction) then relaxed it for up to 12 steps, towards 0.12 eV/Å. Atoms tagged 0 stayed where the potentials put them, and those tagged 2 moved as one body. The undoped stacks' and crystalline oxides' values were calculated beforehand in the DFT code, with the same PAW files. A threshold shift is the vacuum step of a blank, which is the same stack with a layer of HfO₂, less this stack's.", "check_against_measurements": "This method missed its check: for six elements, differences between mean shifts were 0.32 V off, where 0.25 was allowed and predicting no change gives 0.44. That supports a large change's direction, and not its size. The other quantities are unchecked. No measured shift was compared for In. No measured shift was compared for Lu.", "limits": "There is no silicon channel, gate metal or fixed charge, and the layer was put at the interface by hand. The potentials have no explicit long-range electrostatics. PET-MAD's energies favour large dipoles more than r²SCAN's do, so it probably exaggerates differences between layers. The slab's free faces can set its gap. The melt's height is fixed by an assumed volume for each oxide, which the added thickness mostly repeats.", "note": "This is one small glass. Its step scatters from glass to glass by 0.6 to 1.2 V, depending on the layer, so only the mean of many is a prediction. A state's shares are as the DFT code divides it among the atoms, and another division would give other shares.", "zero_of_the_shifts": "The blank only adds HfO₂ to HfO₂, which should shift nothing, yet its vacuum step lies 0.26 ± 0.05 V from that of the stack with no layer, for an unknown cause. So the zero of these shifts is unsure by about that much, and those from the blank were mostly more negative than the measured ones. This layer's mean shift is negative from the blank and positive from the stack with no layer, so the calculation doesn't show which way it moves a threshold.", "threshold_shift_of_all_cells_V": {"mean": -0.205, "standard_error": 0.072, "cells": 127, "mean_from_the_stack_with_no_layer": 0.057}, "r2SCAN": {"vacuum_step_hafnia_less_silica_eV": -0.204, "slab_gap_eV": 2.874, "highest_filled_state_shares": {"O": 0.95, "Si": 0.0, "Hf": 0.05, "In": 0.0, "Lu": 0.0}, "lowest_empty_state_shares": {"O": 0.56, "Si": 0.05, "Hf": 0.04, "In": 0.33, "Lu": 0.02}, "threshold_shift_V": -1.321, "largest_force_left_eV_per_angstrom": 0.117, "dopants": {"In": {"effective_coordination_number": 4.73, "oxygen_bond_angstrom": 2.122, "share_of_its_oxygens_on_Si": 0.4, "share_of_its_oxygens_on_Hf": 0.72}, "Lu": {"effective_coordination_number": 5.15, "oxygen_bond_angstrom": 2.202, "share_of_its_oxygens_on_Si": 0.62, "share_of_its_oxygens_on_Hf": 0.25}}, "Si_O_Si_bridges": 40, "oxygens_on_one_Si": 16, "O_O_bonds": 0}, "structure_from_the_learned_potentials": {"cell_angstrom": [10.5, 10.5, 29.0], "elements": "O Si Si O O O Si O O O O Si O Si Si O Si Si O O O Si Si O O O O O O O O O Si O O O Si Si O O O Si O O O O Si O Si O Si O O O O Si O O Si Si O O Si Si O O Si O Si O O O Hf O O Hf O O Hf O O O Hf Hf Hf O O Hf O O Hf O O Hf O O O Hf O O O O O O Hf Hf O O O O O O O O O O O Hf Hf O O O O O O Hf Hf O O Hf O O Hf Hf Hf O O O O Hf O Hf Hf Hf O In O O O O In O Lu In In O O O O In Lu O O In", "tags": "11011110011110101111101110110111100101000000001100000110011111001001000012212211222112212211122211111112211121121222122111212212221122222111122111111111111111111111", "positions_angstrom": [[1.648, 2.524, 9.426], [1.717, 8.043, 9.378], [0.545, 3.571, 8.797], [3.245, 3.647, 11.15], [0.052, 4.697, 9.965], [10.268, 10.112, 15.374], [8.046, 2.917, 10.865], [4.433, 6.752, 5.21], [5.133, 9.379, 5.706], [9.136, 9.909, 10.575], [4.87, 5.502, 9.448], [10.046, 6.16, 10.544], [7.359, 1.799, 14.356], [8.955, 9.348, 6.846], [3.585, 4.524, 12.488], [5.259, 4.156, 5.266], [10.141, 5.884, 16.89], [7.999, 1.023, 13.069], [0.265, 7.294, 16.469], [7.055, 3.949, 9.935], [9.317, 6.556, 11.966], [8.358, 6.497, 8.1], [3.474, 10.023, 11.228], [7.33, 1.711, 11.762], [4.443, 1.948, 9.547], [4.256, 7.725, 7.647], [8.74, 6.561, 9.629], [7.763, 9.887, 13.026], [6.817, 6.023, 8.023], [9.147, 2.016, 9.995], [9.594, 1.287, 13.355], [4.472, 7.597, 15.646], [5.493, 0.686, 9.379], [9.848, 2.943, 7.822], [9.446, 10.3, 8.06], [6.496, 7.251, 11.239], [4.066, 5.213, 5.644], [3.02, 2.304, 10.328], [5.896, 3.523, 7.676], [5.955, 1.586, 5.75], [10.474, 4.151, 5.533], [6.244, 3.152, 6.13], [1.408, 8.662, 7.883], [2.59, 8.597, 5.642], [10.284, 9.016, 5.921], [8.441, 7.936, 7.42], [0.005, 1.065, 14.717], [1.555, 1.321, 14.271], [6.064, 0.06, 6.364], [7.864, 3.404, 5.943], [1.165, 8.214, 6.35], [2.559, 4.74, 5.196], [1.379, 4.453, 7.699], [7.121, 0.73, 9.43], [2.815, 1.0, 11.313], [1.242, 4.994, 6.148], [0.971, 6.608, 6.179], [2.583, 6.674, 9.284], [2.723, 2.365, 14.733], [8.747, 0.48, 9.45], [4.936, 10.106, 10.477], [8.58, 3.884, 12.024], [9.262, 3.897, 6.608], [3.867, 6.323, 8.437], [2.515, 9.099, 10.301], [5.434, 0.229, 7.864], [4.122, 8.143, 6.049], [0.471, 7.457, 10.21], [6.134, 4.733, 8.737], [9.126, 5.378, 7.25], [7.634, 10.082, 6.207], [3.843, 5.244, 7.243], [3.635, 7.885, 17.505], [5.57, 7.655, 21.987], [5.569, 10.379, 21.794], [2.082, 10.437, 19.575], [9.069, 7.655, 21.986], [7.321, 5.169, 23.748], [7.544, 2.491, 18.539], [9.783, 4.936, 15.647], [9.072, 10.378, 21.794], [0.319, 2.728, 23.799], [9.069, 3.876, 23.375], [9.095, 5.081, 19.662], [8.987, 10.399, 19.593], [3.818, 5.17, 23.749], [9.068, 2.404, 21.986], [8.5, 3.553, 15.088], [3.819, 7.978, 23.801], [7.319, 2.727, 23.804], [0.598, 9.186, 17.003], [3.763, 9.267, 12.664], [0.545, 5.016, 17.925], [9.071, 9.125, 23.377], [0.32, 7.977, 23.8], [0.32, 10.42, 23.751], [8.812, 1.023, 18.027], [1.993, 5.392, 19.56], [1.343, 0.622, 17.821], [5.184, 4.933, 12.517], [7.432, 6.498, 20.105], [9.613, 8.911, 18.407], [0.268, 6.202, 20.204], [0.318, 5.17, 23.749], [2.07, 3.875, 23.375], [5.682, 5.402, 19.612], [5.805, 10.085, 15.457], [4.847, 4.587, 15.825], [7.319, 10.418, 23.751], [4.534, 9.216, 18.611], [7.285, 4.067, 19.772], [9.071, 5.129, 21.791], [7.565, 7.588, 16.201], [2.07, 10.378, 21.794], [5.57, 5.129, 21.793], [5.57, 2.404, 21.988], [7.318, 1.224, 20.184], [5.57, 3.876, 23.376], [7.319, 6.54, 22.275], [9.497, 3.259, 18.945], [0.326, 0.74, 20.194], [7.325, 3.162, 16.602], [2.07, 2.404, 21.986], [1.934, 8.632, 18.67], [3.82, 2.728, 23.802], [3.819, 1.289, 22.277], [5.573, 0.077, 19.551], [7.32, 7.977, 23.803], [2.069, 5.129, 21.792], [2.07, 9.125, 23.376], [2.271, 3.546, 18.932], [2.534, 9.115, 16.205], [0.319, 6.539, 22.274], [5.57, 9.126, 23.377], [0.318, 1.289, 22.276], [2.069, 7.656, 21.984], [3.819, 10.419, 23.752], [3.763, 0.922, 20.118], [2.936, 5.98, 17.755], [3.616, 4.169, 17.278], [5.696, 6.596, 17.868], [7.319, 1.29, 22.277], [3.819, 6.54, 22.275], [5.986, 6.229, 15.68], [7.189, 9.31, 19.487], [0.612, 2.619, 17.739], [6.259, 7.27, 13.832], [4.026, 1.387, 14.917], [7.302, 5.014, 14.524], [5.033, 3.856, 18.579], [7.291, 8.913, 14.756], [3.049, 3.546, 13.695], [7.272, 5.514, 12.457], [8.153, 8.375, 11.338], [7.646, 7.751, 18.279], [5.89, 1.282, 17.954], [8.788, 6.014, 17.863], [10.082, 2.261, 15.746], [2.933, 5.989, 12.468], [3.882, 9.673, 14.785], [4.674, 7.182, 12.367], [2.348, 2.97, 16.204], [3.823, 6.203, 20.159], [5.897, 1.608, 15.891]]}, "structure_after_r2SCAN": {"cell_angstrom": [10.5, 10.5, 29.0], "elements": "O Si Si O O O Si O O O O Si O Si Si O Si Si O O O Si Si O O O O O O O O O Si O O O Si Si O O O Si O O O O Si O Si O Si O O O O Si O O Si Si O O Si Si O O Si O Si O O O Hf O O Hf O O Hf O O O Hf Hf Hf O O Hf O O Hf O O Hf O O O Hf O O O O O O Hf Hf O O O O O O O O O O O Hf Hf O O O O O O Hf Hf O O Hf O O Hf Hf Hf O O O O Hf O Hf Hf Hf O In O O O O In O Lu In In O O O O In Lu O O In", "tags": "11011110011110101111101110110111100101000000001100000110011111001001000012212211222112212211122211111112211121121222122111212212221122222111122111111111111111111111", "positions_angstrom": [[1.63, 2.484, 9.372], [1.708, 8.036, 9.373], [0.545, 3.571, 8.797], [3.184, 3.672, 11.036], [0.041, 4.679, 9.972], [10.186, 10.057, 15.24], [8.013, 2.885, 10.882], [4.433, 6.752, 5.21], [5.133, 9.379, 5.706], [9.127, 9.875, 10.555], [4.867, 5.498, 9.44], [10.048, 6.15, 10.554], [7.313, 1.699, 14.247], [8.955, 9.348, 6.846], [3.516, 4.5, 12.405], [5.259, 4.156, 5.266], [10.054, 5.827, 16.753], [7.926, 0.929, 12.956], [0.184, 7.238, 16.338], [7.067, 3.965, 9.947], [9.274, 6.508, 11.948], [8.358, 6.497, 8.1], [3.462, 10.032, 11.194], [7.228, 1.659, 11.678], [4.448, 1.943, 9.524], [4.256, 7.725, 7.647], [8.766, 6.567, 9.612], [7.639, 9.808, 12.901], [6.817, 6.023, 8.023], [9.13, 2.007, 10.01], [9.529, 1.146, 13.175], [4.351, 7.536, 15.539], [5.502, 0.682, 9.376], [9.848, 2.943, 7.822], [9.446, 10.3, 8.06], [6.453, 7.21, 11.117], [4.066, 5.213, 5.644], [3.007, 2.296, 10.272], [5.896, 3.523, 7.676], [5.955, 1.586, 5.75], [10.474, 4.151, 5.533], [6.244, 3.152, 6.13], [1.408, 8.662, 7.883], [2.59, 8.597, 5.642], [10.284, 9.016, 5.921], [8.441, 7.936, 7.42], [-0.074, 0.993, 14.553], [1.478, 1.248, 14.108], [6.064, 0.06, 6.364], [7.864, 3.404, 5.943], [1.165, 8.214, 6.35], [2.559, 4.74, 5.196], [1.379, 4.453, 7.699], [7.131, 0.696, 9.383], [2.809, 1.006, 11.27], [1.242, 4.994, 6.148], [0.971, 6.608, 6.179], [2.582, 6.671, 9.277], [2.632, 2.297, 14.594], [8.751, 0.468, 9.45], [4.935, 10.103, 10.463], [8.506, 3.788, 12.122], [9.262, 3.897, 6.608], [3.867, 6.323, 8.437], [2.519, 9.104, 10.259], [5.434, 0.229, 7.864], [4.122, 8.143, 6.049], [0.482, 7.442, 10.224], [6.134, 4.733, 8.737], [9.126, 5.378, 7.25], [7.634, 10.082, 6.207], [3.843, 5.244, 7.243], [3.517, 7.804, 17.408], [5.443, 7.592, 21.845], [5.442, 10.315, 21.651], [1.963, 10.392, 19.445], [8.942, 7.591, 21.843], [7.194, 5.105, 23.606], [7.418, 2.451, 18.388], [9.665, 4.898, 15.504], [8.945, 10.314, 21.652], [0.192, 2.664, 23.656], [8.942, 3.812, 23.233], [8.958, 5.036, 19.536], [8.876, 10.368, 19.447], [3.691, 5.106, 23.606], [8.94, 2.341, 21.843], [8.419, 3.516, 14.903], [3.692, 7.914, 23.658], [7.192, 2.664, 23.662], [0.496, 9.127, 16.873], [3.718, 9.251, 12.607], [0.47, 4.933, 17.751], [8.944, 9.061, 23.235], [0.193, 7.913, 23.658], [0.193, 10.356, 23.609], [8.706, 0.994, 17.872], [1.871, 5.309, 19.427], [1.229, 0.567, 17.679], [5.111, 4.884, 12.414], [7.305, 6.441, 19.962], [9.514, 8.88, 18.278], [0.149, 6.126, 20.054], [0.191, 5.106, 23.606], [1.943, 3.811, 23.233], [5.556, 5.324, 19.486], [5.731, 10.039, 15.323], [4.71, 4.513, 15.704], [7.192, 10.354, 23.609], [4.47, 9.131, 18.464], [7.163, 4.011, 19.637], [8.944, 5.065, 21.649], [7.453, 7.514, 16.077], [1.943, 10.314, 21.652], [5.443, 5.066, 21.65], [5.443, 2.34, 21.846], [7.201, 1.18, 20.031], [5.443, 3.812, 23.233], [7.192, 6.476, 22.133], [9.368, 3.228, 18.793], [0.208, 0.71, 20.044], [7.259, 3.111, 16.441], [1.943, 2.34, 21.844], [1.832, 8.582, 18.548], [3.692, 2.664, 23.659], [3.692, 1.225, 22.134], [5.462, 0.015, 19.408], [7.193, 7.913, 23.66], [1.942, 5.065, 21.65], [1.943, 9.061, 23.234], [2.148, 3.461, 18.804], [2.435, 9.057, 16.113], [0.192, 6.476, 22.132], [5.443, 9.062, 23.235], [0.191, 1.225, 22.133], [1.942, 7.592, 21.842], [3.692, 10.355, 23.61], [3.648, 0.853, 19.971], [2.836, 5.89, 17.621], [3.479, 4.072, 17.158], [5.602, 6.506, 17.729], [7.192, 1.226, 22.135], [3.692, 6.476, 22.132], [5.851, 6.152, 15.589], [7.09, 9.267, 19.346], [0.466, 2.55, 17.594], [6.144, 7.203, 13.714], [3.944, 1.336, 14.787], [7.169, 4.964, 14.435], [4.911, 3.788, 18.452], [7.178, 8.829, 14.633], [2.958, 3.483, 13.561], [7.179, 5.482, 12.389], [8.104, 8.336, 11.27], [7.537, 7.702, 18.143], [5.776, 1.222, 17.806], [8.717, 5.986, 17.741], [9.995, 2.214, 15.548], [2.867, 5.966, 12.4], [3.801, 9.618, 14.728], [4.593, 7.175, 12.232], [2.225, 2.889, 16.055], [3.699, 6.146, 20.012], [5.82, 1.562, 15.748]]}, "run_times": ["melt and quench of 2 cells with the learned potential PET-MAD, 64 runs (164 atoms): 2,206 to 5,253 s each on 4 vCPUs (AMD EPYC, Intel Xeon).", "r²SCAN relaxation, 128 runs (164 atoms): 121 to 874 s each on 16 vCPUs (AMD EPYC, Intel Xeon).", "HSE06 single point, 4 runs (164 atoms): 380 to 559 s each on 16 vCPUs (AMD EPYC)."]}